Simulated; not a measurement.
{"formula": "Si2N3H", "space_group": "Cmc2_1", "property": "band gap", "method": {"name": "HSE06, without phonons or spin–orbit coupling, but for the values that name the coupling", "program": "dft"}, "notes": ["HSE06's band edges were sought on its k-mesh, at points where the ground state's bands lie at or near their edges, and where its own levels pointed to a narrower gap. So a place that symmetry doesn't fix is usually taken from those bands, and is only rough.", "Coordinates of k are in the reciprocal axes of the conventional cell."], "structure": {"cell": {"a": 9.198, "b": 5.416, "c": 4.821}, "sites": [["Si", "8b", 0.1744, 0.1586, 0], ["N", "4a", 0, 0.2578, 0.0669], ["N", "8b", 0.2105, 0.1255, 0.6503], ["H", "4a", 0, 0.4003, 0.2045]], "relaxed_in": "r²SCAN", "starting_structure": "a calculated one from the Alexandria database"}, "values": {"band_gap_eV": 6.58, "gap_type": "indirect", "valence_top_at": "near k = (0.33, 0, 0.48)", "conduction_bottom_at": "Γ", "least_direct_gap_eV": 6.77, "least_direct_gap_at": "Γ", "band_gap_with_spin_orbit_eV": 6.58}, "ground_state": {"method": "r²SCAN", "program": "dft", "energy_above_hull_meV_per_atom": 0, "band_gap_eV": 5.63, "magnetic_order": "none"}, "notes_on_the_results": {"notes": ["Spin–orbit coupling doesn't change the gap in r²SCAN on this structure, and so is taken not to change HSE06's."], "on_the_method": {"known_error": "In our tests on 19 crystals other than halides to which it gave over 6 eV, HSE06 missed the measured gap, mostly an edge of absorption, by 0.65 eV on average, and was usually too narrow."}}, "run_times": {"this_property": ["HSE06 single point with band energies (12 atoms, 48 k-points, bands at 1 k-point): 9 s on 16 vCPUs (AMD EPYC).", "r²SCAN+SOC single point with band energies (12 atoms, 96 k-points, with a search for the band edges over many further k-points): 13 s on 16 vCPUs (AMD EPYC).", "Together these used 5.9 vCPU-minutes.", "Of these, the runs added for a study of the band edges with spin–orbit coupling (methods run: r²SCAN+SOC) used 3.5 vCPU-minutes.", "A calculation may also rest on runs that weren't added for it."]}}